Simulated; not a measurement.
{"formula": "Cs3PmTm2Te6", "space_group": "C2/m", "property": "relaxed structure and formation energy", "method": {"name": "r²SCAN+rVV10", "program": "our DFT code"}, "notes": ["A learned potential took the relaxation's first steps, and DFT finished it. No distortion of lower symmetry was looked for, except any that an order of spins or orbitals brings, so the crystal may be unstable against one.", "The values with spin–orbit coupling rest on a further run, with no atom moved. All the others leave it out. In our tests on six compounds, our DFT code and VASP differed by 0.01 eV per atom on average in the coupling's effect on the formation energy.", "The hull is built from a list of measured and predicted phases of these elements, in the same method. Most of those were relaxed by a learned potential and then loosely by DFT, which in a few left the potential's cell as it was.", "The density takes Pm's mass number as 145.", "A label such as Cs1 counts that element's sites, in the structure's order.", "The formation energy is relative to bcc Cs, double hcp Pm, hcp Tm (taken without spin, though weak 5d moments would lower that metal by about 25 meV per atom in r²SCAN with 4f frozen) and trigonal Te.", "Our list of phases has no other structure of this formula, so none was compared.", "Pm and Tm are calculated as trivalent, with their 4f electrons held in the core, so those moments and levels are left out. Their PAW files are pslibrary's, regenerated with an added f projector that was set by agreement with VASP.", "Holding 4f in the core leaves false steps in formation energy from one lanthanide to the next. The energy above the hull mostly cancels these steps. A frozen 4f shell overstates the lanthanides' contraction. In our r²SCAN tests against measured cells, insulators' volumes were typically 2% too large with Pr or Nd and 1 to 2% too small with Dy to Tm, against 0.5% too large with Y, La or Lu. Tm's empty 4f level may really lie below the conduction band, and narrow the gap.", "Promethium has no stable isotope, so this crystal is radioactive.", "The gap in r²SCAN+rVV10 is typically 20 to 30% too narrow, by our tests.", "With spin–orbit coupling a gap in r²SCAN+rVV10 is usually too narrow, so it needn't be nearer the real one than the gap without.", "Its values with spin–orbit coupling are our DFT code's without it, plus the changes that VASP finds in r²SCAN, since our DFT code can't add it with our PAW files that hold 4f electrons in the core."], "values": {"formation_energy_eV_per_atom": -1.647, "energy_above_hull_meV_per_atom": 3, "band_gap_eV": 1.52, "gap_is_direct": false, "least_direct_gap_eV": 2.11, "density_g_per_cm3": 5.89, "volume_Å3_per_atom": 38.72, "magnetic_order_without_4f_moments": "none", "formation_energy_with_spin_orbit_eV_per_atom": -1.633, "band_gap_with_spin_orbit_eV": 1.22, "least_direct_gap_with_spin_orbit_eV": 1.98, "dimensions_of_bonding": 3, "is_polar": false, "nearest_neighbours_Å": {"Tm–Te": 3.07, "Pm–Te": 3.15, "Cs–Te": 3.73}, "neighbours": {"Cs1": "6 Te (2 at 3.73 and 4 at 3.79 Å)", "Cs2": "6 Te (2 at 3.75, 2 at 3.77 and 2 at 3.79 Å)", "Pm": "6 Te (2 at 3.15 and 4 at 3.16 Å) [PmTe₆ octahedron, angles 86 to 94°]", "Tm": "6 Te at 3.07 Å [TmTe₆ octahedron, angles 85 to 93°]", "Te1": "2 Tm at 3.07 Å, 1 Pm at 3.15 Å and 3 Cs (1 at 3.73 and 2 at 3.77 Å)", "Te2": "2 Tm at 3.07 Å, 1 Pm at 3.16 Å and 3 Cs (1 at 3.75 and 2 at 3.79 Å)"}, "lowest_mixture_of_other_formulas": [{"formula": "CsTmTe2", "space_group": "P6_3/mmc", "share_of_atoms": 0.667, "formation_energy_eV_per_atom": -1.633, "structure_is_by_analogy": true}, {"formula": "CsPmTe2", "space_group": "R-3m", "share_of_atoms": 0.333, "formation_energy_eV_per_atom": -1.684, "structure_is_by_analogy": true}], "energy_above_that_mixture_meV_per_atom": 3}, "structure": {"cell": {"a": 7.785, "b": 13.483, "c": 9.227, "beta": 106.34}, "sites": [["Cs", "2a", 0, 0, 0], ["Cs", "4g", 0, 0.3369, 0], ["Pm", "2d", 0, 0.5, 0.5], ["Tm", "4h", 0, 0.167, 0.5], ["Te", "4i", 0.2207, 0, 0.69], ["Te", "8j", 0.2352, 0.3287, 0.6916]], "relaxed_in": "r²SCAN+rVV10", "before_relaxation": {"source": "a calculated one from the Alexandria database", "space_group": "C2/m", "cell": {"a": 7.894, "b": 13.673, "c": 9.299, "beta": 106.45}, "sites": [["Cs", "2a", 0, 0, 0], ["Cs", "4g", 0, 0.336, 0], ["Pm", "2d", 0, 0.5, 0.5], ["Tm", "4h", 0, 0.1669, 0.5], ["Te", "4i", 0.2209, 0, 0.6888], ["Te", "8j", 0.2343, 0.329, 0.6898]]}}, "notes_on_the_results": {"notes": ["Through its 6 Te, Pm shares edges with 6 Tm. Through its 6 Te, Tm shares edges with 3 Pm and 3 Tm. That count leaves out Cs.", "No moments survive from a start with parallel spins.", "The band gap is indirect, from Γ to the zone-boundary point k = (0.5, 0.5, −0.5). The least direct gap lies at a point near k = (0.5, 0.32, −0.46). Here k is in the reciprocal axes of the conventional cell.", "In VASP's r²SCAN, the gap with spin–orbit coupling is 1.26 eV, against 1.56 eV without it. Its band edges weren't searched for again with spin–orbit coupling, so its gap with that may be too wide."], "on_the_method": {"known_error": "On compounds with a large volume per atom in our tests, it missed measured formation enthalpies by 0.06 eV per atom and volumes by 1.7% on average. Its competing phases and elements may have used any of our builds. Put on one zero, their energies agreed within 0.13 meV per atom in nine of ten, but about one magnetic run in fifty ended in another state."}}, "run_times": {"relaxation_and_ground_state": ["The learned potential PET-OMat, first guess at the structure, which DFT may not use (12 atoms): 9 s on 4 vCPUs (Intel Xeon).", "Our DFT code, r²SCAN+rVV10 single point (12 atoms, 3×3×3 k-mesh, spin-polarised): 40 s on 4 vCPUs (Intel Xeon).", "Our DFT code, r²SCAN+rVV10 relaxation, 2 runs (12 atoms): 17 s (3×3×3 k-mesh, 6 steps) and 18 s (100 k-points, 2 steps) on 16 vCPUs (Intel Xeon).", "Our DFT code, r²SCAN+rVV10 single point with band energies, 3 runs (12 atoms, 3×3×3 k-mesh): from 6 s (bands at 45 k-points) to 22 s (bands at 49 k-points) on 16 vCPUs, summing to 36 s.", "Our DFT code, r²SCAN+rVV10 single point with band energies (12 atoms, 3×3×3 k-mesh, bands at 15 k-points): 29 s on 4 vCPUs (Intel Xeon)."]}}